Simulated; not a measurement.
{"material": "amorphous Lu₀.₆Hf₀.₄O₁.₇ on GaN", "family": "amorphous insulators on GaN and silicon carbide", "design": {"channel": "GaN", "host": "Lu", "guest": "Hf", "share": 0.4, "nitrogen": 0}, "what": "one cell of amorphous Lu₀.₆Hf₀.₄O₁.₇", "formula": "Hf15Lu22O63", "method": "Quenched from the melt with the learned potential PET-MAD, which also gave the vibrations, and relaxed with its cell in r²SCAN (our DFT code). The gap with vibrations is from one snapshot, so its difference from the gap at rest is noisy. A gap is at Γ. It passes over one filled level for every 20 anions, and up to as many empty ones that are spread over fewer than ten atoms. The optical permittivity is from r²SCAN in VASP.", "check_against_measurements": {"summary": "Barriers for holes were compared with 18 photoemission values from three groups, mostly of simple oxides on GaN. A change of insulator within one group's values was 0.63 eV off, against 1.03 eV for predicting no change, but among the metal oxides alone it was hardly better than predicting no change. Barriers for electrons failed the same check (1.6 eV off, no better than no change), and oxynitrides, the interface's own dipole and the other properties are unchecked.", "properties": {"barrier for holes": {"bar": "missed, with an error in a change of 0.63 eV, where 0.5 was allowed and predicting no change gives 1.03", "least_change_taken_as_resolved": "0.65 eV"}}, "failed": {"barrier for electrons": "an error in a change of 1.63 eV, against a bar of 0.50 and 1.60 for predicting no change"}}, "known_limit": "Against 12 measured cases on GaN and SiC, ten of this method's conduction edges were within about 0.8 eV, as often high as low. MgO's was about 3 eV too low, and that of an oxide of Al and Ti 1.5 eV too high. So a change in the barrier for electrons between insulators was no better than predicting none.", "caveats": ["By our own rule, a cell is partly crystallised if its cations' strongest Bragg peak is over half a perfect crystal's. Glassy ones have 0.15 to 0.4 of it, and some lie between.", "The hybrid's gaps of these glasses can miss those of real films by about 2 eV either way. Silica's is 9.9 eV against a measured 8.9 (Afanas'ev and Stesmans, 2000), and MgO's barriers on GaN are 2.3 eV for holes and 0.1 for electrons, against a measured 1.2 and 2.8 (Supardan and colleagues, 2019)."], "quench_ps": 14.1, "partly_crystallised": true, "density_g_cm3": 9.469, "optical_permittivity_zz": 3.873, "gap_ev": {"r2scan": 3.695, "hse06": 4.836, "dielectric_dependent_pbe0": 5.648, "dielectric_dependent_pbe0_with_vibrations": 5.419}, "cations": {"Hf": {"anions_around": 6.533, "median_bond_angstrom": 2.129}, "Lu": {"anions_around": 6.727, "median_bond_angstrom": 2.241}}, "largest_force_left_ev_angstrom": 0.057, "structure_from_learned_potential": {"lattice_angstrom": [[11.014, 0.0, 0.0], [0.0, 11.014, 0.0], [0.0, 0.0, 11.014]], "sites_fractional": [["O", 0.8773, 0.927, 0.4408], ["Hf", 0.3462, 0.4072, 0.3399], ["Lu", 0.4612, 0.6878, 0.4606], ["O", 0.1941, 0.9155, 0.6436], ["Hf", 0.987, 0.9914, 0.3075], ["O", 0.0527, 0.4866, 0.7707], ["O", 0.409, 0.068, 0.474], ["Hf", 0.4906, 0.4593, 0.7833], ["O", 0.2739, 0.5777, 0.777], ["Lu", 0.7508, 0.46, 0.9573], ["Lu", 0.7151, 0.045, 0.1058], ["O", 0.1058, 0.8819, 0.4061], ["O", 0.6995, 0.8146, 0.7542], ["O", 0.1511, 0.0982, 0.0587], ["O", 0.8724, 0.1813, 0.116], ["Lu", 0.8781, 0.7618, 0.1206], ["O", 0.7332, 0.0753, 0.7303], ["O", 0.9933, 0.0357, 0.899], ["Lu", 0.6246, 0.745, 0.9262], ["O", 0.6861, 0.4082, 0.1286], ["O", 0.353, 0.337, 0.7594], ["Hf", 0.7056, 0.8524, 0.3631], ["O", 0.3798, 0.0443, 0.1954], ["O", 0.1627, 0.5612, 0.9957], ["O", 0.4674, 0.2921, 0.431], ["O", 0.4472, 0.7507, 0.816], ["O", 0.8632, 0.6771, 0.553], ["O", 0.5596, 0.7473, 0.2961], ["O", 0.7452, 0.8885, 0.9936], ["Lu", 0.2145, 0.4024, 0.8771], ["Lu", 0.5708, 0.9235, 0.6431], ["Lu", 0.5388, 0.2941, 0.0735], ["O", 0.2519, 0.3738, 0.5021], ["O", 0.0106, 0.4106, 0.5133], ["O", 0.2704, 0.8059, 0.1161], ["O", 0.8742, 0.3236, 0.891], ["Lu", 0.1289, 0.9107, 0.0094], ["O", 0.1718, 0.3181, 0.2898], ["Lu", 0.1598, 0.7339, 0.2784], ["O", 0.9727, 0.1963, 0.604], ["O", 0.2937, 0.654, 0.5459], ["O", 0.5874, 0.1273, 0.9767], ["O", 0.0212, 0.6363, 0.1719], ["Lu", 0.8455, 0.9232, 0.8283], ["Hf", 0.8032, 0.2913, 0.2694], ["O", 0.1169, 0.3341, 0.0475], ["Lu", 0.5556, 0.123, 0.3636], ["Lu", 0.3809, 0.2253, 0.599], ["Hf", 0.0003, 0.2076, 0.9766], ["O", 0.0973, 0.7036, 0.6829], ["Lu", 0.0027, 0.8077, 0.5523], ["Lu", 0.1569, 0.5334, 0.5878], ["O", 0.6528, 0.5702, 0.831], ["Hf", 0.0954, 0.2504, 0.4519], ["O", 0.3801, 0.3023, 0.1871], ["O", 0.7203, 0.2312, 0.434], ["Lu", 0.087, 0.0764, 0.7122], ["Lu", 0.7037, 0.6428, 0.653], ["O", 0.7419, 0.6352, 0.0547], ["O", 0.5319, 0.5469, 0.6129], ["O", 0.7996, 0.6929, 0.3051], ["O", 0.0607, 0.6334, 0.431], ["Lu", 0.8214, 0.0878, 0.5422], ["Hf", 0.6015, 0.177, 0.8004], ["O", 0.6314, 0.7669, 0.5192], ["O", 0.9658, 0.774, 0.9297], ["Hf", 0.2965, 0.7582, 0.7029], ["O", 0.9422, 0.9555, 0.6644], ["Lu", 0.652, 0.5818, 0.2293], ["Hf", 0.2715, 0.958, 0.4808], ["O", 0.6538, 0.9978, 0.4826], ["Hf", 0.2478, 0.1656, 0.1921], ["Hf", 0.4344, 0.8635, 0.2007], ["Hf", 0.896, 0.5439, 0.4335], ["O", 0.5963, 0.9618, 0.2465], ["O", 0.4144, 0.4832, 0.9544], ["O", 0.209, 0.7905, 0.8765], ["O", 0.6462, 0.2005, 0.2098], ["Hf", 0.0815, 0.6533, 0.8559], ["O", 0.9451, 0.4164, 0.2596], ["O", 0.7421, 0.4583, 0.3572], ["Lu", 0.6203, 0.3983, 0.5013], ["O", 0.2457, 0.5467, 0.2567], ["O", 0.3358, 0.825, 0.3526], ["O", 0.6018, 0.3473, 0.8925], ["O", 0.0995, 0.2434, 0.8186], ["Hf", 0.0983, 0.472, 0.1709], ["O", 0.4933, 0.5181, 0.3523], ["O", 0.0426, 0.8777, 0.1737], ["O", 0.9383, 0.1684, 0.3622], ["O", 0.1994, 0.1405, 0.5616], ["Lu", 0.3425, 0.6686, 0.9754], ["O", 0.1621, 0.0888, 0.3345], ["O", 0.4956, 0.751, 0.0674], ["Lu", 0.9288, 0.3585, 0.7012], ["O", 0.7904, 0.4608, 0.6007], ["O", 0.5671, 0.3074, 0.6688], ["O", 0.4054, 0.851, 0.5812], ["O", 0.8259, 0.9315, 0.2249], ["O", 0.4738, 0.0821, 0.7228]]}, "structure_after_r2scan": {"lattice_angstrom": [[10.991, 0.361, -0.309], [0.361, 10.938, 0.261], [-0.309, 0.261, 11.018]], "sites_fractional": [["O", 0.8793, 0.9519, 0.4327], ["Hf", 0.3474, 0.4121, 0.3413], ["Lu", 0.4626, 0.6933, 0.4675], ["O", 0.1889, 0.9093, 0.6391], ["Hf", 0.9762, 0.0065, 0.2851], ["O", 0.0579, 0.4848, 0.7635], ["O", 0.4135, 0.0611, 0.48], ["Hf", 0.4906, 0.4752, 0.7871], ["O", 0.2971, 0.5371, 0.7477], ["Lu", 0.7653, 0.4508, 0.9831], ["Lu", 0.7134, 0.044, 0.1009], ["O", 0.1059, 0.8927, 0.3988], ["O", 0.6815, 0.8262, 0.759], ["O", 0.1599, 0.0758, 0.0645], ["O", 0.9024, 0.1232, 0.1156], ["Lu", 0.8755, 0.7622, 0.1223], ["O", 0.7258, 0.0918, 0.7317], ["O", 0.9965, 0.0322, 0.892], ["Lu", 0.621, 0.7414, 0.9303], ["O", 0.6599, 0.4191, 0.1383], ["O", 0.3876, 0.3054, 0.7927], ["Hf", 0.7067, 0.8633, 0.3655], ["O", 0.3804, 0.0505, 0.208], ["O", 0.157, 0.5434, 0.9875], ["O", 0.4726, 0.291, 0.4405], ["O", 0.4416, 0.6921, 0.8357], ["O", 0.8686, 0.6956, 0.5758], ["O", 0.5575, 0.7546, 0.3077], ["O", 0.7414, 0.888, 0.9915], ["Lu", 0.2276, 0.3819, 0.8729], ["Lu", 0.562, 0.9428, 0.6233], ["Lu", 0.5236, 0.3083, 0.0655], ["O", 0.2555, 0.3757, 0.4998], ["O", 0.0095, 0.4176, 0.5037], ["O", 0.2736, 0.8009, 0.1206], ["O", 0.8832, 0.3189, 0.8904], ["Lu", 0.1243, 0.8983, 0.0089], ["O", 0.1605, 0.3342, 0.2881], ["Lu", 0.1598, 0.7304, 0.287], ["O", 0.971, 0.1995, 0.5988], ["O", 0.2849, 0.6602, 0.5303], ["O", 0.5699, 0.1333, 0.98], ["O", 0.0201, 0.6285, 0.1805], ["Lu", 0.8338, 0.9303, 0.8254], ["Hf", 0.7933, 0.306, 0.2685], ["O", 0.1484, 0.3072, 0.0494], ["Lu", 0.5311, 0.1309, 0.3406], ["Lu", 0.3812, 0.2262, 0.5996], ["Hf", 0.0097, 0.1947, 0.9796], ["O", 0.1095, 0.6985, 0.6821], ["Lu", 0.009, 0.8224, 0.5491], ["Lu", 0.1598, 0.5308, 0.5811], ["O", 0.6671, 0.571, 0.8409], ["Hf", 0.0903, 0.2543, 0.4489], ["O", 0.3864, 0.2927, 0.208], ["O", 0.7231, 0.249, 0.4341], ["Lu", 0.0867, 0.0706, 0.7131], ["Lu", 0.7054, 0.6527, 0.6646], ["O", 0.7472, 0.6344, 0.0635], ["O", 0.5354, 0.5645, 0.6198], ["O", 0.7978, 0.6976, 0.3154], ["O", 0.0497, 0.6466, 0.4336], ["Lu", 0.8142, 0.0975, 0.5444], ["Hf", 0.5851, 0.1889, 0.8055], ["O", 0.6329, 0.7788, 0.52], ["O", 0.9592, 0.7688, 0.9253], ["Hf", 0.2982, 0.7376, 0.7028], ["O", 0.9365, 0.9562, 0.668], ["Lu", 0.6439, 0.5973, 0.2254], ["Hf", 0.2666, 0.9631, 0.4805], ["O", 0.6528, 0.0127, 0.4687], ["Hf", 0.2393, 0.1747, 0.1897], ["Hf", 0.4311, 0.8649, 0.2041], ["Hf", 0.8861, 0.5712, 0.4502], ["O", 0.5949, 0.9622, 0.2339], ["O", 0.4089, 0.4626, 0.9722], ["O", 0.2102, 0.7655, 0.8795], ["O", 0.6603, 0.1995, 0.208], ["Hf", 0.0726, 0.6505, 0.8503], ["O", 0.92, 0.3935, 0.1472], ["O", 0.7623, 0.4677, 0.352], ["Lu", 0.623, 0.4055, 0.502], ["O", 0.2519, 0.5491, 0.2362], ["O", 0.3363, 0.8359, 0.3545], ["O", 0.615, 0.3526, 0.8996], ["O", 0.1065, 0.2347, 0.818], ["Hf", 0.0924, 0.4644, 0.1513], ["O", 0.4934, 0.5207, 0.3601], ["O", 0.0393, 0.8722, 0.1704], ["O", 0.9417, 0.1908, 0.3499], ["O", 0.2019, 0.1409, 0.566], ["Lu", 0.3427, 0.6488, 0.0043], ["O", 0.1653, 0.1005, 0.3361], ["O", 0.5024, 0.7314, 0.0828], ["Lu", 0.9338, 0.358, 0.7045], ["O", 0.7915, 0.4764, 0.5991], ["O", 0.564, 0.3261, 0.6687], ["O", 0.4052, 0.8412, 0.5994], ["O", 0.8231, 0.9205, 0.2263], ["O", 0.4719, 0.0818, 0.7236]]}, "run_times": ["r²SCAN and HSE06 on the channel's crystal in our DFT code (4 atoms): 11 s on 16 vCPUs (Intel Xeon).", "melt, quench and vibrations of the glass with PET-MAD, 6 runs (100 atoms): 802 to 2,459 s each on 4 vCPUs (AMD EPYC, Intel Xeon).", "r²SCAN relaxation of the glass in our DFT code, 6 runs (100 atoms): 133 to 965 s each on 16 vCPUs (AMD EPYC, Intel Xeon).", "levels of the glass in our DFT code, once with HSE06 and twice with dielectric-dependent PBE0, 6 runs (100 atoms): 491 to 914 s each on 16 vCPUs (AMD EPYC).", "melt and quench of the insulator on the channel with PET-MAD, 10 runs (285 atoms): 1,176 to 3,725 s each on 16 vCPUs (AMD EPYC, Intel Xeon).", "r²SCAN relaxation of the stack in our DFT code, 10 runs (375 atoms): 430 to 641 s each on 16 vCPUs (AMD EPYC, Intel Xeon)."]}